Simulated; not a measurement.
{"formula": "Pd3CuGa4", "space_group": "R3", "property": "orbital make-up of the electronic states", "method": {"name": "r²SCAN, with Löwdin's projections of the states", "program": "our DFT code", "known_error": "In our tests on 61 crystals, our DFT code and VASP agreed within 0.05 eV on a centre and 1 point on a share nine times in ten, but another choice of orbitals often changes a share by 10 to 60% of itself, and typically moves a centre by 0.1 eV, or by 0.3 for an early metal's d and 0.7 for a metal's p."}, "notes": ["Our DFT code projects the states on free atoms' orbitals, made orthogonal by Löwdin's method, and our own script averages over energy, so counts and shares are approximate.", "A shell's centre is the mean energy of the middle 80% of its filled states, over all its element's atoms, and its marks are the means around their 10% and 90% points. Its count includes its share of the bonds, so a formally empty shell has one too.", "Energies are from the Fermi level, and states are counted down to −12 eV, or −17 for Ga 4s and Ga 4p. A shell may have gaps between its marks, so its centre is a mean and needn't be a level. Weight in a distant band can pull a mark far out, and the centre too.", "Densities of states are of both spins, and are converged to about 5%, except beside narrow peaks and in dips. Those at the Fermi level are averaged over about 0.1 eV, so beside a steep edge they take in its tail.", "The rest of the states lies in shells that aren't named, such as most elements' outer s, or in no orbital, as between the atoms. Most metals' empty p shells aren't projected on, so their neighbours' counts and shares take in part of that weight."], "structure": {"cell": {"a": 6.896, "c": 8.434}, "sites": [["Pd", "9b", 0.0229, 0.7565, 0], ["Cu", "3a", 0, 0, 0.525], ["Ga", "3a", 0, 0, 0.2255], ["Ga", "9b", 0.101, 0.3929, 0.4349]], "relaxed_in": "r²SCAN", "starting_structure": "a calculated one, made by putting other elements into a structure from the Materials Project or the Crystallography Open Database and relaxing it with the learned potential PET-OMat"}, "values": {"filled_shells": {"Pd 4d": {"electrons_per_atom": 9.3, "centre_eV": -3.96, "lower_mark_eV": -5.9, "upper_mark_eV": -2.3}, "Cu 3d": {"electrons_per_atom": 9.7, "centre_eV": -3.66, "lower_mark_eV": -4.7, "upper_mark_eV": -2.8}, "Ga 4s": {"electrons_per_atom": 1.1, "centre_eV": -7.09, "lower_mark_eV": -10.1, "upper_mark_eV": -1.6}, "Ga 4p": {"electrons_per_atom": 2.2, "centre_eV": -4.34, "lower_mark_eV": -8.7, "upper_mark_eV": -1.0}}, "states_at_the_fermi_level_per_eV_per_atom": 0.17, "mean_states_per_eV_per_atom_in_ranges_from_the_fermi_level": {"−1.5 to 0 eV": 0.3, "−0.3 to 0 eV": 0.15, "0 to 0.3 eV": 0.2, "0 to 1.5 eV": 0.26}, "shares_at_the_fermi_level_percent": {"Ga 4p": 46, "Pd 4d": 26, "Ga 4s": 17, "Cu 3d": 5, "the rest": 6}, "states_at_the_fermi_level_per_eV_per_atom_of_its_element": {"Pd 4d": 0.12, "Cu 3d": 0.062, "Ga 4s": 0.056, "Ga 4p": 0.15}}, "ground_state": {"method": "r²SCAN", "program": "our DFT code", "energy_above_hull_meV_per_atom": 6, "magnetic_order": "none"}, "notes_on_the_results": {"notes": ["Within 1.5 eV of the Fermi level the density of states, per eV and atom and averaged over about 0.1 eV, is highest (0.50) at −1.45 eV. Within 1.5 eV of the Fermi level it is lowest (0.12) at +1.40 eV."]}, "run_times": {"this_property": ["Our DFT code, r²SCAN single point with density of states (8 atoms, 7×7×7 k-mesh, 14×14×14 k-mesh for the density of states): 37 s on 16 vCPUs (AMD EPYC)."]}}